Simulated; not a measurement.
{"formula": "B2O3", "space_group": "Cmc2_1", "property": "Seebeck coefficient against doping and temperature", "of": {"carriers": "holes"}, "method": {"name": "Boltzmann equation at a constant relaxation time, on HSE06's bands with spin–orbit coupling", "program": "The DFT code and BoltzTraP2 26.3.1", "known_error": "In our only tests with gaps over 1 eV in r²SCAN, on three oxides and TiCoSb, whose gaps reach 2.2 eV, it fell short of all 14 measured coefficients, typically by a third. Our tests had bands that were fitted to HSE06's levels at fewer k-points."}, "notes": ["Each mass is that of one parabolic band with as many holes and the same conductivity or Seebeck coefficient.", "The values without an axis are for grains of all orientations side by side.", "While one sign of carrier conducts, the coefficient depends on how the relaxation time changes with energy, and not on its length. The second set of values has scattering in proportion to the density of states, which in doped crystals missed measurements by more, nearly always falling short, and sometimes had the wrong sign.", "Doping only moves the Fermi level in the static crystal's bands, which is crude at 10²¹ per cm³. Phonon drag and polarons are left out, and whether the crystal can be so doped or so heated isn't calculated.", "The remaining notes are on the crystal's structure and ground state.", "The measured crystal that matches it was made under high pressure, and may be only metastable at normal pressure.", "A real form can lie above another if it is made at high pressure or temperature. DFT can also misrank two forms, as r²SCAN puts rutile above anatase, and hcp Co above bcc.", "The gap in r²SCAN is typically 20 to 30% too narrow, by our tests."], "caution": "Some of these results are doubtful; see the notes after them.", "structure": {"cell": {"a": 7.809, "b": 4.617, "c": 4.132}, "sites": [["B", "8b", 0.1651, 0.1591, 0], ["O", "4a", 0, 0.2453, 0.9325], ["O", "8b", 0.2091, 0.1304, 0.3505]], "relaxed_in": "r²SCAN", "starting_structure": "a measured one from the Crystallography Open Database"}, "values": {"net_doping_per_cm3": [1e+18, 1e+19, 1e+20, 1e+21], "seebeck_coefficient_microvolt_per_K": {"300 K": [740, 542, 346, 164], "600 K": [828, 629, 431, 238], "900 K": [866, 668, 470, 272]}, "seebeck_coefficient_with_scattering_by_density_of_states_microvolt_per_K": {"300 K": [681, 483, 289, 120], "600 K": [780, 582, 384, 195], "900 K": [827, 629, 431, 236]}, "seebeck_coefficient_by_axis_microvolt_per_K": {"a": {"300 K": [746, 548, 351, 170], "600 K": [832, 634, 436, 242], "900 K": [869, 670, 472, 274]}, "b": {"300 K": [730, 532, 336, 159], "600 K": [833, 635, 437, 246], "900 K": [876, 678, 480, 283]}, "c": {"300 K": [740, 542, 345, 161], "600 K": [818, 620, 422, 227], "900 K": [856, 658, 459, 262]}}, "conductivity_over_relaxation_time_1e18_per_ohm_m_s": {"300 K": [0.01, 0.1, 1.0, 9.5], "600 K": [0.0088, 0.088, 0.88, 8.6], "900 K": [0.0077, 0.077, 0.77, 7.5]}, "conductivity_over_relaxation_time_by_axis_1e18_per_ohm_m_s": {"a": {"300 K": [0.013, 0.13, 1.3, 13], "600 K": [0.012, 0.12, 1.2, 12], "900 K": [0.011, 0.11, 1.1, 10]}, "b": {"300 K": [0.0066, 0.066, 0.65, 5.8], "600 K": [0.0056, 0.056, 0.56, 5.4], "900 K": [0.0051, 0.051, 0.51, 5.0]}, "c": {"300 K": [0.011, 0.11, 1.1, 10], "600 K": [0.0089, 0.089, 0.89, 8.5], "900 K": [0.0074, 0.074, 0.74, 7.1]}}, "fermi_level_below_the_valence_band_top_eV": {"300 K": [-0.16, -0.1, -0.03, 0.04], "600 K": [-0.37, -0.25, -0.13, 0.0], "900 K": [-0.61, -0.43, -0.25, -0.06]}, "conductivity_mass_in_electron_masses": {"300 K": [2.8, 2.8, 2.8, 3.0], "600 K": [3.2, 3.2, 3.2, 3.3], "900 K": [3.7, 3.7, 3.7, 3.8]}, "seebeck_mass_in_electron_masses": {"300 K": [6.8, 6.8, 6.8, 7.0], "600 K": [6.7, 6.7, 6.7, 6.6], "900 K": [6.0, 6.0, 6.0, 5.9]}, "highest_power_factor_over_relaxation_time_1e10_W_per_m_K2_s": {"300 K": 26, "600 K": 48, "900 K": 56}, "doping_at_that_power_factor_per_cm3": {"300 K": 1e+21, "600 K": 1e+21, "900 K": 1e+21}, "seebeck_coefficient_at_that_power_factor_microvolt_per_K": {"300 K": 164, "600 K": 238, "900 K": 272}, "gap_of_these_bands_eV": 10.63}, "ground_state": {"method": "r²SCAN", "program": "dft", "energy_above_hull_meV_per_atom": 11, "magnetic_order": "none"}, "notes_on_the_results": {"notes": ["HSE06's levels were calculated at every k-point. A rough fit to them, from r²SCAN's bands, served only to choose the first of those k-points.", "The bands have a gap of 10.63 eV, against a gap of 9.36 eV in r²SCAN with spin–orbit coupling.", "Within 0.3 eV of their top, the valence bands have maxima at a point near k = (0, 0.23, 0.36) (4 valleys). Here k is in the reciprocal axes of the conventional cell. Valleys with a barrier of under 15 meV between them count as one. Where two bands cross, the interpolation can make the crossing look like a valley.", "The sums count the calculated bands' states within 1.2 eV of the band edges, with BoltzTraP2's limit on the Fermi function's argument (fd._FD_XMAX) set to 60. For the second set, our script finds the mean squared velocity at each energy in bins of 0.005 meV, on up to eight randomly shifted k-meshes.", "BoltzTraP2 interpolated the bands from 373 k-points that symmetry leaves distinct, and misses further points near the edges by about 1 meV. As a check, the sums were repeated with those further points in the interpolation, with other random shifts. That changes the given tables of Seebeck coefficients and conductivities by 1% or less, with a coefficient's size taken as at least 86 μV/K and at most 500.", "The highest power factor is sought among the dopings of 10¹⁷ to 10²¹ per cm³ that give the coefficient the carriers' own sign, and leave the Fermi level within 0.5 eV of the gap. At 300, 600 and 900 K it is still rising at one of those limits.", "The remaining notes are on the crystal's structure and ground state.", "The crystal lies 11 meV per atom above another structure of this formula, a measured one (COD 1510796) in space group P3_121."]}, "run_times": {"this_property": ["r²SCAN+SOC single point with band energies, 4 runs (10 atoms, 120 k-points): from 7 s (bands at 44 k-points) to 17 s (bands at 223 k-points) on 16 vCPUs (AMD EPYC), summing to 43 s.", "r²SCAN+SOC single point with band energies (10 atoms, 120 k-points, bands at 19 k-points): 15 s on 4 vCPUs (AMD EPYC).", "Gaussian-process model of a hybrid's correction to the bands, 3 runs: 2 to 4 s each on 4 vCPUs (AMD EPYC), summing to 9 s.", "HSE06+SOC single point with band energies, 2 runs (10 atoms, 64 k-points, light settings): 27 s (bands at 20 k-points) and 39 s (bands at 28 k-points) on 16 vCPUs (AMD EPYC).", "HSE06+SOC single point with band energies (10 atoms, 64 k-points, bands at 420 k-points, light settings): 16 min on 16 vCPUs (Intel Xeon).", "BoltzTraP2, band interpolation and Boltzmann transport, 2 runs (10 atoms, 16 bands): 44 s (413 irreducible k-points) and 51 s (373 irreducible k-points) on 4 vCPUs (AMD EPYC).", "BoltzTraP2, band interpolation and search for valleys (10 atoms, 16 bands, 373 irreducible k-points): 6 s on 4 vCPUs (AMD EPYC).", "Together these used 5.0 vCPU-hours."]}}